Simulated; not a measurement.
{"formula": "FrBiO3", "space_group": "R-3", "property": "spin–orbit splittings at the band edges", "method": {"name": "r²SCAN with spin–orbit coupling", "program": "dft", "known_error": "In our tests on 11 semiconductors with no atom heavier than tellurium, r²SCAN's split-off energies were typically 5% under the measured ones (in Carrier and Wei, arXiv:cond-mat/0403409), while its gaps are usually too narrow, and its spin splittings have had only one test against measurement (Sakano et al., arXiv:1205.3005)."}, "notes": ["The bands, and so the gap, were made self-consistent with spin–orbit coupling, with no atom moved.", "The crystal has an inversion, which with time reversal keeps every level twofold, so no band's spins are split.", "Coordinates of k are in the reciprocal axes of the conventional cell.", "The remaining notes are on the crystal's structure and ground state.", "Nearly all the compounds of Fr from which the hull is built are copies of like elements' compounds, so a missing competing phase is likelier than usual.", "The gap in r²SCAN is typically 20 to 30% too narrow, by our tests."], "values": {"r²SCAN_gap_without_the_coupling_eV": 1.5, "r²SCAN_gap_with_the_coupling_eV": 1.5, "valence_top_at": "near k = (0.43, −0.09, 0.83)", "conduction_bottom_at": "Γ", "valence_spin_splitting_meV": 0, "valence_spin_splitting_coefficient_α_eV_Å": 0, "conduction_spin_splitting_meV": 0, "conduction_spin_splitting_coefficient_α_eV_Å": 0}, "structure": {"cell": {"a": 5.797, "c": 22.419}, "sites": [["Fr", "6c", 0, 0, 0.1263], ["Bi", "6c", 0, 0, 0.3341], ["O", "18f", 0.002, 0.4183, 0.9448]], "relaxed_in": "r²SCAN", "starting_structure": "a guess, made by putting other elements into another crystal's structure, with its cell estimated from like compounds, by learned potentials and a fit to DFT's volumes"}, "ground_state": {"method": "r²SCAN", "program": "dft", "energy_above_hull_meV_per_atom": 0, "magnetic_order": "none"}, "notes_on_the_results": {"notes": ["Without the coupling, neither edge is a threefold level that lies clear of the other bands, so no split-off energy is given."]}, "run_times": {"this_property": ["r²SCAN+SOC single point with band energies (10 atoms, 49 k-points, with a search for the band edges over many further k-points): 2.3 min on 16 vCPUs (Intel Xeon)."]}}